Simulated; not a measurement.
{"formula": "MgAu2HF11", "space_group": "P2_1/c", "property": "relaxed structure and formation energy", "method": {"name": "r²SCAN+rVV10", "program": "our DFT code", "known_error": "On layered crystals in our tests, it missed measured formation enthalpies by 0.08 eV per atom and volumes by 1.9% on average; but in 131 F-rich crystals, r²SCAN+rVV10, mostly without a U, made every volume smaller than the measured one, by 6% on average. Its competing phases and elements may have used any of our builds. Put on one zero, their energies agreed within 0.13 meV per atom in nine of ten, but about one magnetic run in fifty ended in another state."}, "notes": ["The values with spin–orbit coupling rest on a further run, with no atom moved. All the others leave it out. In our tests on six compounds, our DFT code and VASP differed by 0.01 eV per atom on average in the coupling's effect on the formation energy.", "The hull is built from a list of measured and predicted phases of these elements, in the same method. Most of those were relaxed by a learned potential and then loosely by DFT, which in a few left the potential's cell as it was.", "In our tests the cohesive energies of 22 transition metals missed by 0.4 eV per atom on average, and a compound carries its elements' errors in proportion.", "A label such as Au1 counts that element's sites, in the structure's order.", "The formation energy is relative to hcp Mg, fcc Au, H₂ molecules and F₂ molecules.", "Our list of phases has no other structure of this formula, so none was compared.", "In our tests on compounds of Rh, Ir, Pd, Pt or Au with oxygen or a halogen, the gap in r²SCAN+rVV10 was typically 30 to 50% narrower than HSE06's, which may itself be too wide.", "With spin–orbit coupling a gap in r²SCAN+rVV10 is usually too narrow, so it needn't be nearer the real one than the gap without."], "caution": "Some of these results are doubtful; see the notes after them.", "structure": {"cell": {"a": 5.28, "b": 15.342, "c": 10.131, "beta": 90.61}, "sites": [["Mg", "4e", 0.0271, 0.2319, 0.1062], ["Au", "4e", 0.2695, 0.0228, 0.2447], ["Au", "4e", 0.4737, 0.7178, 0.6426], ["H", "4e", 0.0157, 0.5916, 0.9288], ["F", "4e", -0.0216, 0.1499, 0.5317], ["F", "4e", 0.0075, 0.5072, 0.8699], ["F", "4e", 0.0437, 0.11, 0.1716], ["F", "4e", 0.1577, 0.7399, 0.7306], ["F", "4e", 0.1334, 0.562, 0.6268], ["F", "4e", 0.2144, 0.1948, 0.9479], ["F", "4e", 0.2959, 0.702, 0.4779], ["F", "4e", 0.3445, 0.2326, 0.6921], ["F", "4e", 0.407, 0.1076, 0.3642], ["F", "4e", 0.4789, 0.5523, 0.3777], ["F", "4e", 0.4794, 0.5648, 0.8179]], "relaxed_in": "r²SCAN+rVV10", "before_relaxation": {"source": "a calculated one from the Materials Project", "space_group": "P2_1/c", "cell": {"a": 5.313, "b": 15.508, "c": 10.244, "beta": 90.57}, "sites": [["Mg", "4e", 0.0466, 0.2345, 0.1137], ["Au", "4e", 0.287, 0.0248, 0.2435], ["Au", "4e", 0.4541, 0.7188, 0.6354], ["H", "4e", 0.0121, 0.5891, 0.9209], ["F", "4e", 0.0047, 0.1479, 0.5432], ["F", "4e", 0.0337, 0.5047, 0.8728], ["F", "4e", 0.0589, 0.113, 0.1774], ["F", "4e", 0.1394, 0.7374, 0.7252], ["F", "4e", 0.1419, 0.5586, 0.6274], ["F", "4e", 0.234, 0.199, 0.956], ["F", "4e", 0.2732, 0.7042, 0.4725], ["F", "4e", 0.3637, 0.2333, 0.7008], ["F", "4e", 0.4334, 0.108, 0.3615], ["F", "4e", 0.4699, 0.5548, 0.3825], ["F", "4e", 0.4998, 0.5637, 0.81]]}}, "values": {"formation_energy_eV_per_atom": -1.733, "energy_above_hull_meV_per_atom": 5, "cohesive_energy_eV_per_atom": 3.17, "band_gap_eV": 2.48, "gap_is_direct": false, "least_direct_gap_eV": 2.52, "density_g_per_cm3": 5.08, "volume_Å3_per_atom": 13.68, "magnetic_order": "none", "formation_energy_with_spin_orbit_eV_per_atom": -1.759, "band_gap_with_spin_orbit_eV": 2.36, "least_direct_gap_with_spin_orbit_eV": 2.36, "dimensions_of_bonding": 2, "is_polar": false, "nearest_neighbours_Å": {"H–F": 0.98, "Au–F": 1.88, "Mg–F": 1.95}, "neighbours": {"Mg": "6 F at 1.95 to 1.99 Å [MgF₆ octahedron, angles 87 to 95°]", "Au1": "6 F at 1.88 to 1.94 Å [AuF₆ octahedron]", "Au2": "5 F (4 at 1.92 to 1.94 and 1 at 2.75 Å) [AuF₄ square; 2 more F at 2.94 to 2.99 Å]", "H": "1 F at 0.98 Å, facing 1 F at 1.43 Å (F–H···F 179°)", "F1": "1 H at 0.98 Å and 1 Mg at 1.98 Å", "F2": "1 H at 1.43 Å (bonded to another atom) and 1 Au at 1.94 Å", "F3, F4, F6, F7 and F8": "1 Au at 1.92 to 1.94 Å and 1 Mg at 1.95 to 1.99 Å", "F5, F10 and F11": "1 Au at 1.88 to 1.90 Å", "F9": "2 Au at 1.92 and 2.75 Å (137° apart)"}, "shortest_distances_of_other_pairs_Å": {"Mg–Au": 3.64, "Au–Au": 3.98}, "lowest_mixture_of_other_formulas": [{"formula": "MgAu2F12", "space_group": "C2/c", "share_of_atoms": 0.5, "formation_energy_eV_per_atom": -1.612, "structure_is_by_analogy": true}, {"formula": "MgAu2F8", "space_group": "P2_1/c", "share_of_atoms": 0.367, "formation_energy_eV_per_atom": -1.931, "structure_is_from": "the Materials Project"}, {"formula": "HF", "space_group": "Cmc2_1", "share_of_atoms": 0.133, "formation_energy_eV_per_atom": -1.678, "structure_is_from": "our own calculations"}], "energy_above_that_mixture_meV_per_atom": 5}, "notes_on_the_results": {"notes": ["DFT reaches this structure both by itself and after a learned potential has taken the relaxation's first steps. No distortion of lower symmetry was looked for, except any that an order of spins or orbitals brings, so the crystal may be unstable against one.", "Through its 6 F, Mg shares corners with 5 Au. Through its 6 F, Au1 shares corners with 1 Mg and 1 Au (Au–F–Au 137°). Through its 5 F, Au2 shares corners with 4 Mg and 1 Au (Au–F–Au 137°).", "The strongest bonds, judged by their lengths, form layers, and the shortest contact between those is H–F at 1.43 Å. Between atoms other than H it is F–F at 2.41 Å.", "The relaxed crystal is itself among the listed phases, one from the Materials Project, and the Materials Project or the COD lists a sample in its space group.", "No moments survive from a start with parallel spins.", "The band gap is indirect, from Γ to the zone-boundary point k = (0.5, 0, 0). The least direct gap lies at the zone-boundary point k = (0.5, 0, 0). Here k is in the reciprocal axes of the conventional cell.", "Its band edges weren't searched for again with spin–orbit coupling, so its gap with that may be too wide."]}, "run_times": {"relaxation_and_ground_state": ["The learned potential PET-MAD, first guess at the structure, which DFT may not use (60 atoms): 19 s on 4 vCPUs (AMD EPYC).", "Our DFT code, r²SCAN+rVV10 single point, 3 runs (60 atoms): from 11 s (8 k-points) to 24 s (12 k-points, spin-polarised) on 16 vCPUs (AMD EPYC), summing to 58 s.", "Our DFT code, r²SCAN+rVV10 relaxation, 3 runs (60 atoms): from 26 s (8 k-points, 8 steps) to 41 s (12 k-points, 11 steps) on 16 vCPUs (AMD EPYC), summing to 99 s.", "Our DFT code, r²SCAN+rVV10 single point with band energies, 2 runs (60 atoms, 12 k-points): 35 s (bands at 35 k-points) and 41 s (bands at 48 k-points) on 16 vCPUs (AMD EPYC).", "Our DFT code, r²SCAN+rVV10+SOC single point with band energies (60 atoms, 8 k-points, bands at 13 k-points): 68 s on 16 vCPUs (AMD EPYC).", "Together these used 82 vCPU-minutes."]}}